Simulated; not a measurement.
{"material": "amorphous In₇₇Zn₂₃ oxide", "nominal_atomic_percent": {"In": 32.29, "O": 58.07, "Zn": 9.64}, "how_its_cells_were_made": "The learned potential PET-MAD-S 1.6 cooled 6 melts of about 99 atoms (starting temperature 3100 to 3600 K) at 69 to 79 K/ps, with its pressure corrected to DFT's, to 45% of their starting temperature, and then to 300 K in a few ps. VASP, in r²SCAN+rVV10 without spin, then relaxed each glass's atoms and volume at 0 K. Springs kept the hot anions from pairing. So fast a quench leaves more disorder than a real glass has, and the composition may really crystallise or unmix.", "cell": "Number 1 of 6. One cell's values scatter about the glass's.", "atoms_in_the_cell": {"In": 32, "O": 58, "Zn": 10}, "structure": {"method": "A learned potential's quench, last relaxed in r²SCAN+rVV10 by our DFT code.", "cubic_cell_side_angstrom": 11.002, "positions_angstrom": {"In": [[10.19, 6.45, 1.0], [3.21, 10.0, 8.73], [9.55, 1.69, 7.52], [10.03, 8.56, 3.43], [2.63, 7.18, 10.11], [10.64, 7.06, 8.93], [1.31, 1.37, 6.53], [4.01, 1.99, 0.55], [8.5, 7.29, 6.47], [4.03, 9.85, 1.54], [2.3, 7.4, 2.83], [4.8, 6.0, 1.3], [5.55, 8.27, 4.15], [7.87, 5.8, 3.33], [7.73, 9.18, 1.25], [9.53, 0.59, 4.11], [1.72, 1.18, 2.87], [6.27, 0.66, 3.21], [7.52, 6.79, 10.11], [0.49, 9.68, 0.48], [7.0, 3.48, 0.87], [9.39, 10.14, 9.18], [5.37, 4.94, 5.95], [0.69, 4.53, 7.35], [5.55, 7.96, 7.45], [1.77, 4.46, 0.75], [8.95, 4.28, 5.89], [2.55, 7.33, 6.54], [6.82, 2.18, 8.67], [3.65, 2.61, 8.34], [10.0, 3.52, 2.42], [6.51, 10.9, 6.46]], "O": [[2.23, 3.22, 6.92], [2.81, 0.77, 7.85], [10.49, 0.42, 10.69], [8.64, 7.45, 2.04], [4.55, 6.98, 5.81], [3.49, 5.35, 10.65], [9.8, 8.59, 7.64], [8.15, 2.62, 10.29], [10.72, 1.62, 2.77], [7.96, 0.37, 8.01], [2.47, 2.6, 10.22], [2.45, 0.97, 4.8], [3.03, 5.5, 2.41], [6.11, 9.61, 2.53], [5.09, 3.7, 1.6], [2.19, 9.39, 6.6], [0.0, 4.26, 5.42], [7.18, 6.98, 8.11], [8.1, 3.18, 7.38], [0.48, 8.09, 1.97], [3.55, 7.84, 1.01], [10.79, 3.04, 8.63], [8.52, 4.79, 1.49], [3.72, 7.86, 8.43], [0.87, 6.2, 10.74], [9.88, 8.49, 10.49], [10.92, 0.11, 7.9], [4.64, 4.53, 7.8], [7.61, 0.67, 4.81], [3.6, 8.9, 3.59], [7.8, 10.57, 10.62], [1.98, 10.58, 1.62], [1.64, 9.04, 9.82], [10.43, 1.7, 5.68], [5.44, 9.95, 8.09], [4.29, 10.74, 10.58], [9.32, 5.84, 10.11], [9.42, 6.91, 4.57], [4.43, 0.85, 2.24], [9.8, 5.77, 7.35], [6.29, 5.35, 10.87], [7.26, 5.66, 5.53], [9.22, 10.22, 2.35], [10.65, 9.93, 4.81], [4.66, 3.46, 4.74], [2.5, 2.86, 2.0], [6.38, 8.28, 10.88], [0.19, 5.28, 2.47], [5.93, 6.54, 3.02], [8.56, 3.86, 3.92], [6.85, 8.72, 5.8], [1.47, 6.36, 8.04], [5.42, 1.75, 7.15], [4.98, 10.92, 4.99], [1.52, 7.09, 4.75], [7.6, 1.71, 1.92], [5.24, 2.7, 9.92], [10.92, 3.41, 0.43]], "Zn": [[3.79, 3.83, 3.13], [3.14, 10.13, 5.05], [0.19, 5.79, 4.37], [5.01, 4.77, 9.59], [0.64, 1.95, 10.2], [0.18, 9.61, 6.62], [8.83, 0.99, 0.61], [9.6, 3.91, 9.99], [4.3, 1.74, 5.48], [6.03, 10.06, 9.97]]}}, "density": {"method": "The volume that VASP's r²SCAN+rVV10 gave after the learned potential's quench.", "known_error": "It was 4% from the measured density (root mean square) in 45 oxide glasses and dense films.", "g_per_cm3": 6.55}, "thermal_conductivity": {"method": "Calculated by the harmonic theory of Allen and Feldman, in r²SCAN+rVV10 without spin, by our plane-wave PAW DFT code. That relaxed the cell's atoms again at its volume, to 0.003 eV/Å, and found its force constants by perturbation theory, at 500 eV and Γ. They were interpolated to 4×4×4 wavevectors, with the long-ranged forces of the Born charges. A mode's diffusivity sums its couplings to the others by the heat flux, and we gave that sum's delta function a Gaussian's standard deviation of 0.97 meV, which is four spacings of the lower half of the modes. The modes have Bose–Einstein statistics, and the structure is frozen at every temperature. Anharmonicity, the long free paths of sound waves, any electrons' heat and a film's interfaces are left out.", "known_error": "It usually reads low, and it failed its check on films. For about 55 bulk oxide glasses at room temperature, it gave a median 0.8 of the measured value, and 0.65 to 1.1 for eight in ten. About a quarter of those were measured as diffusivities, which we multiplied by our own heat capacities. For 19 oxide and nitride films the median was 0.8 too, but that range was 0.5 to 1.6, and it predicted the changes between one laboratory's films no better than assuming none. In–Zn and In–Ga–Zn oxides read 0.45 to 0.75, and no oxide of Hf or Zr could be checked. Other temperatures are nearly unchecked, and the cold values can be much lower still, as Si₃N₄'s was at 100 K.", "cautions": ["Some of these results are doubtful; see the notes after them."], "at_300_k_w_per_m_k": 0.761, "along_x_y_and_z_at_300_k_w_per_m_k": [0.772, 0.767, 0.745], "by_temperature_w_per_m_k": {"100 K": 0.443, "150 K": 0.573, "200 K": 0.661, "250 K": 0.721, "300 K": 0.761, "400 K": 0.809, "500 K": 0.834, "600 K": 0.849}, "notes_on_the_results": {"cautions": ["In this cell, the Bragg reflections are near or over our limit for a glass, so there may be some crystalline order."]}}, "dielectric_response": {"method": "Perturbation theory in r²SCAN+rVV10 by our DFT code, on a shifted 2×2×2 mesh, with the ions' part from the harmonic modes at Γ. One soft mode can dominate that part in a cell.", "known_error": "These weren't themselves checked against measurements. In 356 oxide cells both constants were a median 2% above those of a method in VASP, whose static constant erred by about 25% against measured oxides. That one was 1.6 to 1.8 times too high for five of nine films with much La or Zr, and only 0.4 to 0.6 of the four highest measured constants, those of Nb₂O₅, SrTa₂O₆, LaLuO₃ and a bismuth borate.", "electronic_dielectric_constant": 4.51, "static_dielectric_constant": 14.7, "mean_born_charges_e": {"In": 3.21, "O": -2.14, "Zn": 2.12}}, "run_times": ["r²SCAN+rVV10 relaxation, perturbation theory with a field and Allen–Feldman sums in our DFT code (100 atoms): 714 s on 16 vCPUs (AMD EPYC)."]}